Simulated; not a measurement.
{"formula": "Cs2CuBr3", "space_group": "C2/c", "property": "Bader charges", "method": {"name": "r²SCAN+rVV10, with Bader's analysis of the density", "program": "our DFT code", "known_error": "In our tests on over 100 crystals, our DFT code's and VASP's mean charges of an element differed by 0.01 e in the median, and by about 0.3 e at most, in perchlorates, where our DFT code's match a calculation with all the electrons."}, "notes": ["A Bader charge is not an oxidation state: in a salt it's usually smaller, and in an alloy it also counts how the atoms share the space.", "Our own script averages the atoms' charges, and gives any maximum of the density on a bond between two like atoms of a non-metal or metalloid to those atoms.", "The remaining notes are on the crystal's structure and ground state.", "r²SCAN binds monovalent Cu in halides too weakly against divalent Cu and the metal, by 0.3 to 0.5 eV for each Cu atom in our tests against measurement. So it makes the real CuCl, CuBr and CuI unstable, and halides with less Cu too stable.", "r²SCAN+rVV10 puts Cu's and Ag's filled d levels too high, so such a compound's gap is typically 1 to 2 eV too narrow, and can close."], "values": {"mean_charges_e": {"Cs": 0.83, "Cu": 0.46, "Br": -0.71}, "mean_basin_volumes_Å3": {"Cs": 38.3, "Cu": 17.3, "Br": 39.8}}, "structure": {"cell": {"a": 11.336, "b": 8.662, "c": 9.633, "beta": 114.62}, "sites": [["Cs", "8f", 0.1515, 0.2034, 0.1579], ["Cu", "4e", 0, 0.5834, 0.25], ["Br", "4e", 0, 0.8567, 0.25], ["Br", "8f", 0.152, 0.4439, 0.4575]], "relaxed_in": "r²SCAN+rVV10", "starting_structure": "a calculated one from the Alexandria database"}, "ground_state": {"method": "r²SCAN+rVV10", "program": "our DFT code", "energy_above_hull_meV_per_atom": 17, "magnetic_order": "none"}, "run_times": {"this_property": ["Our DFT code, r²SCAN+rVV10 single point with Bader charges (12 atoms, 128 k-points): 29 s on 16 vCPUs (Intel Xeon)."]}}